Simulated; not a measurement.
{"formula": "Na2Ti3O7", "space_group": "P2_1/m", "property": "the formation energy and the cohesive energy", "method": {"name": "the RPA on formation and cohesion, starting from the crystal as relaxed in r²SCAN", "program": "VASP 6.6.1", "as_run": ["VASP calculated the energy by the RPA, with exact exchange, on r²SCAN's orbitals, for the structure that r²SCAN relaxed, and moved no atom."], "by_quantity": ["formation energy: RPA; from hcp Ti", "cohesive energy: RPA"], "in_general": "Exact exchange plus correlation in the random-phase approximation (RPA), on r²SCAN's orbitals, for the relaxed crystal, its elements and most free atoms, without vibrations. It takes metals and magnets. In our tests it missed 41 measured formation enthalpies by 0.05 eV per atom on average, and r²SCAN by 0.07. Twelve light insulators' cohesive energies were 0.1 to 0.4 eV per atom below the measurements in Goldzak et al. (2022). VASP gives the exchange and correlation energies. In a second check, our DFT code repeats them for the crystal and most elements, but no free atom. Our own scripts combine and extrapolate runs with several cutoffs, k-meshes, boxes and frozen cores.", "caveats": ["In our tests the RPA bound most nonmagnetic oxides and fluorides too weakly, usually by under 0.1 eV per atom, and at worst by about 0.2.", "The error is judged from the changes with the k-mesh and from tests against a second program. The cohesive energy's error also has an allowance for the free atoms, which is largest, and partly a guess, for an open d shell. Both errors leave out the RPA's own error.", "The RPA's orbitals, r²SCAN's and not PBEsol's, were chosen here partly because they matched measured energies and volumes slightly better, in tests that may have included this crystal.", "In our tests on seven salts of Na, the RPA's formation energies on r²SCAN's orbitals were lower in VASP than in a second program, by 0.02 to 0.04 eV per atom."]}, "notes": ["VASP calculated the energy by the RPA, with exact exchange, on r²SCAN's orbitals, for the structure that r²SCAN relaxed, and moved no atom.", "The error is judged from the changes with the k-mesh and from tests against a second program. The cohesive energy's error also has an allowance for the free atoms, which is largest, and partly a guess, for an open d shell. Both errors leave out the RPA's own error. Between two forms of one formula the elements cancel, which usually leaves an error of 0.01 to 0.025 eV per atom. The calculations went as far as 16 k-points for Na₂Ti₃O₇."], "values": {"formation_energy_by_the_RPA_in_eV_per_atom": "-2.94 (from hcp Ti)", "cohesive_energy_by_the_RPA_in_eV_per_atom": 5.69}, "structure": {"cell": {"a": 8.551, "b": 3.784, "c": 9.137, "beta": 101.72}, "sites": [["Na", "2e", -0.0015, 0.25, 0.1585], ["Na", "2e", 0.1811, 0.25, 0.5854], ["Ti", "2e", 0.5313, 0.25, 0.2802], ["Ti", "2e", 0.6473, 0.25, 0.985], ["Ti", "2e", 0.7496, 0.25, 0.6763], ["O", "2e", 0.3034, 0.25, 0.3171], ["O", "2e", 0.415, 0.25, 0.0436], ["O", "2e", 0.5153, 0.25, 0.7535], ["O", "2e", 0.6497, 0.25, 0.4626], ["O", "2e", 0.7189, 0.25, 0.1876], ["O", "2e", 0.8255, 0.25, 0.9087], ["O", "2e", 0.9445, 0.25, 0.6532]], "relaxed_in": "r²SCAN", "starting_structure": "a measured one from the Crystallography Open Database"}, "notes_on_the_results": {"notes": ["Formation energy by the RPA: −2.94 ± 0.03 eV per atom, from bcc Na (space group Im-3m), hcp Ti (space group P6_3/mmc) and O₂ molecules, whose energies were found beforehand. Solid Na and Ti are as r²SCAN+rVV10 relaxed them.", "r²SCAN itself gives a formation energy of −3.019 eV per atom, from ω-Ti (space group P6/mmm, lower in r²SCAN than its usual form). In our tests the RPA bound most nonmagnetic oxides and fluorides too weakly, usually by under 0.1 eV per atom, and at worst by about 0.2.", "Cohesive energy by the RPA: 5.69 ± 0.16 eV per atom, from free atoms, without zero-point motion. For comparison, it gives 1.00 for bcc Na, 4.6 ± 0.6 for hcp Ti and 2.46 for O₂ molecules, in eV per atom.", "r²SCAN itself gives a cohesive energy of 6.03 eV per atom. On the same structure as the RPA, exact exchange alone gives 3.0 eV per atom."], "on_the_method": {"uncertainty_of_the_calculation": {"formation energy": "0.03 eV per atom", "cohesive energy": "0.16 eV per atom"}}}, "run_times": {"this_calculation": ["Choice of k-meshes: 2 s on 4 vCPUs (Intel Xeon).", "VASP, r²SCAN ground state, 4 runs (24 atoms): from 71 s (2 k-points) to 30 min (432 k-points) on 16 vCPUs, summing to 36 min.", "VASP, RPA@r²SCAN total energy with its ground state (24 atoms, 2 k-points, 540 eV cutoff, all bands, 360 eV response cutoff): 96 min on 32 vCPUs (AMD EPYC).", "VASP, RPA@r²SCAN total energy at reduced cutoffs with its ground state (24 atoms, 2 k-points, 400 eV cutoff, bands to 220 eV, 150 eV response cutoff): 5.6 min on 16 vCPUs (AMD EPYC).", "VASP, RPA@r²SCAN total energy at reduced cutoffs with its ground state, 2 runs (24 atoms, 400 eV cutoff, bands to 220 eV, 150 eV response cutoff): 18 min (6 k-points) and 1.9 h (16 k-points) on 32 vCPUs (AMD EPYC).", "Together these used 132 vCPU-hours."]}}